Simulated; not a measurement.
{"formula": "MgIrO4", "space_group": "P2_1/c", "property": "electronic permittivity and Born charges", "method": {"name": "HSE06 perturbation theory, with the ions held, on the structure from r²SCAN, in its magnetic order", "program": "dft", "known_error": "In our tests of HSE06 on 15 magnetic insulators, beside four in which it gave no value or didn't finish, the electronic permittivity was typically 6% from the measured one, and no crystal's mean error was much over 10%, except in two compounds of Eu, whose values were 20 and 51% too high, but no tested crystal had a moment on a 4d or 5d metal."}, "notes": ["HSE06, or a U, can also open a gap in a crystal that is really a metal, and an insulator's response then doesn't apply to it.", "The indices and the reflectance, at normal incidence, hold well below the gap and above the vibrations, and the polarisability is by Clausius and Mossotti's relation. A single permittivity is a mean over directions, and the single index and the reflectance follow from the mean electronic permittivity. The principal indices are listed lowest first, and the birefringence is their spread.", "Tensors have x along a and y in the plane of a and b, and a Born tensor is that of the atom at its site's listed position, with a row for each direction of the field. An element's sites are numbered in the structure's order.", "The structure's stability wasn't tested in HSE06.", "The remaining notes are on the crystal's structure and ground state.", "Without a U, r²SCAN can turn an insulating oxide or halide with moments into a metal.", "The magnetic orders were compared without spin–orbit coupling, which is strong on Ir, and can change which is lowest.", "r²SCAN can give a metal moments that are too large, or that the real one lacks, and can choose the wrong order."], "caution": "Some of these results are doubtful; see the notes after them.", "values": {"electronic_permittivity": 11.8, "refractive_index": 3.43, "principal_refractive_indices": [2.5, 3.738, 3.889], "birefringence": 1.389, "reflectance_below_the_gap": 0.301, "electronic_polarisability_Å3_per_formula_unit": 12.1, "electronic_permittivity_tensor": [[7.15, 0, -2.68], [0, 14.0, 0], [-2.68, 0, 14.2]], "born_charges_e": [{"site": "Mg", "mean": 2.57, "tensor": [[3.26, 1.54, 0.94], [1.01, 1.92, -1.13], [1.36, -0.12, 2.54]]}, {"site": "Ir", "mean": 8.13, "tensor": [[4.47, -0.27, -2.14], [2.33, 9.52, 2.36], [-1.48, -0.33, 10.39]]}, {"site": "O1", "mean": -1.98, "tensor": [[-2.53, 0.79, -0.73], [1.24, -1.73, 0.24], [-0.63, -0.16, -1.68]]}, {"site": "O2", "mean": -3.37, "tensor": [[-1.33, -0.93, 1.33], [-0.66, -3.99, 2.45], [0.69, 2.44, -4.78]]}]}, "structure": {"cell": {"a": 5.598, "b": 4.62, "c": 5.443, "beta": 112.76}, "sites": [["Mg", "2a", 0, 0, 0], ["Ir", "2d", 0.5, 0, 0.5], ["O", "4e", 0.1793, 0.1867, 0.3731], ["O", "4e", 0.3561, 0.7096, 0.664]], "relaxed_in": "r²SCAN", "starting_structure": "a calculated one from the Open Quantum Materials Database"}, "ground_state": {"method": "r²SCAN", "program": "dft", "energy_above_hull_meV_per_atom": 53, "magnetic_order": "antiferromagnetic"}, "notes_on_the_results": {"notes": ["Those differ slightly, which adds to the error of any difference between the runs, and can by itself fail a check.", "The field's first k-mesh was too coarse, so HSE06's response is from a finer one.", "The crystal has no gap in r²SCAN, and a separate run found one of 0.85 eV in HSE06. That gap is without spin–orbit coupling, which could narrow or close it.", "Where the gap without exact exchange is narrow or closed, as it is here, HSE06's electronic permittivity can be far off."]}, "run_times": {"this_property": ["HSE06 single point (24 atoms, 36 k-points, spin-polarised): 48 s on 16 vCPUs (AMD EPYC).", "HSE06 DFPT permittivity and Born charges with their ground state (24 atoms, 36 k-points, spin-polarised): 56 min on 32 vCPUs (AMD EPYC).", "PBEsol+U single point, 12 runs (24 atoms, spin-polarised): from 10 s (24 k-points, light settings) to 18 s (40 k-points) on 4 vCPUs (AMD EPYC), summing to 2.8 min.", "PBEsol+U single point (24 atoms, 360 k-points, spin-polarised): 18 s on 16 vCPUs (AMD EPYC).", "PBEsol+U search for the lowest filling of the orbitals, 2 runs (24 atoms, 12 k-points, spin-polarised, light settings): 7 s to 1.7 min each on 4 vCPUs (AMD EPYC).", "PBEsol+U single point with band energies, 3 runs (24 atoms, 360 k-points, spin-polarised): from 20 s (bands at 10 k-points) to 41 s (bands at 257 k-points) on 16 vCPUs (AMD EPYC), summing to 92 s.", "HSE06 DFPT permittivity and Born charges with their ground state (24 atoms, 128 k-points, further k-points of its own for the field's response, spin-polarised): 48 min on 32 vCPUs (AMD EPYC).", "Together these used 56 vCPU-hours."]}}